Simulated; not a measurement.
{"formula": "Y3Rh8Pd", "space_group": "R3m", "property": "electric field gradients and quadrupole couplings", "method": {"name": "r²SCAN", "program": "our DFT code", "known_error": "In our tests on 74 crystals, none a known magnet or with a U, 83 quadrupole couplings lay typically 10% from the measured ones, but small ones can be far off, and in four salts with nearly degenerate d orbitals Fe's Mössbauer splittings were mostly 1.6 to 3 times too large."}, "notes": ["The gradients are for atoms at rest. Vzz is the tensor's principal value of largest size. A coupling is the size of eQVzz/h, for the isotope's tabulated quadrupole moment Q (Stone, IAEA, INDC(NDS)-0833, 2021). A site's number counts its element's sites in the structure's order.", "The gradient at Pd is what is left of large parts that cancel. In our repeats of gradients over 0.3 × 10²¹ V/m² that passed our other checks, our DFT code's and VASP's sizes differed by over a quarter at 3 of 36 sites of Pd and 12 of 55 of Pt.", "The gradients are those of the magnetic state, whose order, uneven filling of the orbitals or slight distortion can give a site a gradient or an asymmetry that the structure's symmetry forbids. Where it makes a site's atoms differ, the largest is given. An NQR line leaves out the hyperfine field of that order, which would split it."], "caution": "Some of these results are doubtful; see the notes after them.", "values": {"sites": {"Y1": {"Vzz_1e21_V_per_m2": 3.1, "asymmetry": 0.0}, "Y2": {"Vzz_1e21_V_per_m2": 0.46, "asymmetry": 0.0}, "Y3": {"Vzz_1e21_V_per_m2": 2.14, "asymmetry": 0.0}, "Rh1": {"Vzz_1e21_V_per_m2": 2.73, "asymmetry": 0.0}, "Rh2": {"Vzz_1e21_V_per_m2": -2.85, "asymmetry": 0.0}, "Rh3": {"Vzz_1e21_V_per_m2": null}, "Rh4": {"Vzz_1e21_V_per_m2": -2.86, "asymmetry": 0.61}, "Pd": {"Vzz_1e21_V_per_m2": 1.31, "asymmetry": 0.0, "Vzz_axis": "along c (towards a neighbouring Y)", "isotope": "105Pd", "quadrupole_coupling_size_MHz": 20.8, "highest_NQR_line_MHz": 6.25}}}, "structure": {"cell": {"a": 5.249, "c": 25.712}, "sites": [["Y", "3a", 0, 0, 0], ["Y", "3a", 0, 0, 0.1309], ["Y", "3a", 0, 0, 0.5179], ["Rh", "3a", 0, 0, 0.3183], ["Rh", "3a", 0, 0, 0.8189], ["Rh", "9b", 0.1669, 0.8331, 0.4015], ["Rh", "9b", 0.167, 0.833, 0.9027], ["Pd", "3a", 0, 0, 0.64]], "relaxed_in": "r²SCAN", "starting_structure": "a calculated one from the Alexandria database"}, "ground_state": {"method": "r²SCAN", "program": "our DFT code", "energy_above_hull_meV_per_atom": 59, "magnetic_order": "ferromagnetic", "kind_of_order_is_decided_in_this_method": false}, "notes_on_the_results": {"notes": ["In 10²¹ V/m², Vzz comes out as +1.84 (asymmetry 0.71) at Rh3. That isn't given as a value, since it changes much with the k-points.", "At Pd, a coarser mesh of k-points changes the gradient by 6%.", "By Löwdin's projections, Pd's d orbitals hold 9.37 electrons, and dxy + dx²−y² − (dxz + dyz)/2 − dz² is +0.06, with z along the axis of Vzz. These counts move charge from anions to cations, so they compare only between sites with like neighbours, and to about 0.03 electron. A positive imbalance makes Vzz more positive, but uneven p orbitals, which aren't counted, often outweigh it.", "At Y1, Y2, Y3, Rh1, Rh2 and Rh4, a coarser mesh of k-points may change the gradient by up to a quarter, or by 0.04 × 10²¹ V/m² where it is small.", "The remaining notes are on the crystal's structure and ground state.", "The magnetic order is undecided, since the lowest states are too close to rank with confidence. DFT often gives a metal weak moments that the real one lacks, so this one's may not be real."]}, "run_times": {"this_property": ["Our DFT code, r²SCAN single point with electric field gradients, 2 runs (12 atoms, spin-polarised): 60 s (500 k-points) and 2.2 min (864 k-points) on 16 vCPUs (Intel Xeon).", "Our DFT code, r²SCAN single point (12 atoms, 512 k-points, spin-polarised): 99 s on 16 vCPUs (Intel Xeon).", "Together these used 77 vCPU-minutes."]}}